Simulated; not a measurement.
{"formula": "C5H9NO6S", "space_group": "P-1", "property": "relaxed structure and formation energy", "method": {"name": "r²SCAN+rVV10", "program": "dft", "known_error": "On molecular and organic crystals with hydrogen in our tests, none with a Hubbard U, it put 14 formation energies 0.1 eV per atom below their measured enthalpies, and made volumes 5% too small, on average. Its competing phases and elements may have used any of our builds. Put on one zero, their energies agreed within 0.13 meV per atom in nine of ten, but about one magnetic run in fifty ended in another state."}, "notes": ["The hull is built from a list of measured and predicted phases of these elements, in the same method. Most of those were relaxed by a learned potential and then loosely by DFT, which in a few left the potential's cell as it was.", "The formation energy leaves out zero-point energy, which matters with so much hydrogen, and in our tests those of compounds rich in N–H bonds lay 0.06 to 0.19 eV per atom below their measured enthalpies.", "The cohesive energy is relative to free atoms, and not to free molecules.", "An organic compound can lie far above the hull and still keep, since its bonds change only over high barriers.", "The groups are judged by their atoms' distances, and leave out bonds to metals.", "A label such as C1 counts that element's sites, in the structure's order.", "The formation energy is relative to graphite, H₂ molecules, O₂ molecules, N₂ molecules and orthorhombic S₈.", "Another structure of this formula may hold other molecules, as an isomer does, and then isn't a form of the same compound.", "In a crystal of molecules, the gap in r²SCAN+rVV10 was typically 35 to 45% narrower than by G₀W₀ in our tests."], "structure": {"cell": {"a": 5.619, "b": 8.603, "c": 9.622, "alpha": 111.12, "beta": 102.12, "gamma": 98.88}, "sites": [["C", "2i", 0.083, 0.199, 0.1036], ["C", "2i", 0.1448, 0.7972, 0.8302], ["C", "2i", 0.2911, 0.1764, 0.5742], ["C", "2i", 0.4124, 0.2207, 0.7446], ["C", "2i", 0.3903, 0.608, 0.1714], ["H", "2i", 0.1244, 0.2679, 0.4392], ["H", "2i", 0.242, 0.595, 0.384], ["H", "2i", 0.2611, 0.2259, 0.8007], ["H", "2i", 0.311, 0.587, 0.0504], ["H", "2i", 0.3506, 0.9446, 0.3039], ["H", "2i", 0.3773, 0.9649, 0.7118], ["H", "2i", 0.4354, 0.2089, 0.1531], ["H", "2i", 0.3981, 0.8922, 0.126], ["H", "2i", 0.4782, 0.5041, 0.1738], ["O", "2i", 0.0585, 0.1735, 0.9678], ["O", "2i", 0.119, 0.7875, 0.6949], ["O", "2i", 0.2428, 0.3094, 0.5486], ["O", "2i", 0.2421, 0.03, 0.476], ["O", "2i", 0.2936, 0.219, 0.2055], ["O", "2i", 0.3498, 0.8113, 0.9229], ["N", "2i", 0.4816, 0.9226, 0.2429], ["S", "2i", 0.1232, 0.5993, 0.249]], "relaxed_in": "r²SCAN+rVV10", "before_relaxation": {"source": "a measured one from the Crystallography Open Database", "space_group": "P-1", "cell": {"a": 5.663, "b": 8.979, "c": 9.764, "alpha": 109.68, "beta": 102.24, "gamma": 100}, "sites": [["C", "2i", 0.0756, 0.198, 0.0973], ["C", "2i", 0.1519, 0.803, 0.8387], ["C", "2i", 0.2858, 0.1692, 0.5679], ["C", "2i", 0.4041, 0.2164, 0.7366], ["C", "2i", 0.4046, 0.6167, 0.1847], ["H", "2i", 0.1466, 0.2594, 0.4477], ["H", "2i", 0.234, 0.593, 0.3699], ["H", "2i", 0.2682, 0.2199, 0.7859], ["H", "2i", 0.3463, 0.5928, 0.0757], ["H", "2i", 0.3728, 0.9307, 0.2989], ["H", "2i", 0.3963, 0.9907, 0.7235], ["H", "2i", 0.3979, 0.2078, 0.155], ["H", "2i", 0.4016, 0.8861, 0.1452], ["H", "2i", 0.4872, 0.5327, 0.1968], ["O", "2i", 0.0522, 0.1802, 0.9667], ["O", "2i", 0.1267, 0.8034, 0.7092], ["O", "2i", 0.2299, 0.2926, 0.5382], ["O", "2i", 0.2462, 0.0312, 0.4758], ["O", "2i", 0.2845, 0.2147, 0.1966], ["O", "2i", 0.3514, 0.8079, 0.927], ["N", "2i", 0.4823, 0.9154, 0.2441], ["S", "2i", 0.1357, 0.6026, 0.2566]]}}, "values": {"formation_energy_eV_per_atom": -0.697, "energy_above_hull_meV_per_atom": 127, "cohesive_energy_eV_per_atom": 4.54, "band_gap_eV": 3.4, "gap_is_direct": false, "least_direct_gap_eV": 3.56, "density_g_per_cm3": 1.71, "volume_Å3_per_atom": 9.33, "magnetic_order": "none", "covalent_groups_of_non_metals_per_formula_unit": {"C2HO4": 1, "C3H8NO2S": 1}, "dimensions_of_bonding": 0, "is_polar": false, "nearest_neighbours_Å": {"H–O": 1.02, "H–N": 1.03, "C–H": 1.09, "C–O": 1.22, "H–S": 1.35}, "neighbours": {"C1, C2 and C3": "2 O at 1.22 to 1.31 Å (125 to 126° apart) and 1 C at 1.52 to 1.54 Å", "C4": "1 H at 1.10 Å, 1 N at 1.48 Å and 2 C at 1.52 Å", "C5": "2 H at 1.09 Å (109° apart), 1 C at 1.52 Å and 1 S at 1.81 Å (C–C–S 114°)", "H1 and H7": "1 O at 1.02 to 1.03 Å, facing 1 O at 1.54 Å (O–H···O 161 to 178°)", "H2": "1 S at 1.35 Å, facing 1 O at 2.75 Å (S–H···O 113°, beyond van der Waals contact)", "H3, H4 and H9": "1 C at 1.09 to 1.10 Å", "H5, H6 and H8": "1 N at 1.03 to 1.04 Å, facing 1 O at 1.77 to 1.87 Å (N–H···O 156 to 162°)", "O1, O2, O4 and O6": "1 C at 1.22 to 1.26 Å", "O3 and O5": "1 H at 1.02 to 1.03 Å and 1 C at 1.31 Å", "N": "3 H (2 at 1.03 and 1 at 1.04 Å) and 1 C at 1.48 Å", "S": "1 H at 1.35 Å and 1 C at 1.81 Å"}, "lowest_mixture_of_other_formulas": [{"formula": "NH4HCO3", "space_group": "Pccn", "share_of_atoms": 0.455, "formation_energy_eV_per_atom": -0.965, "structure_is_from": "the Materials Project"}, {"formula": "H2O", "space_group": "R-3", "share_of_atoms": 0.273, "formation_energy_eV_per_atom": -1.067, "structure_is_from": "the Materials Project"}, {"formula": "C", "share_of_atoms": 0.159}, {"formula": "CO2", "space_group": "Pa-3", "share_of_atoms": 0.068, "formation_energy_eV_per_atom": -1.384, "structure_is_from": "the Materials Project"}, {"formula": "S", "share_of_atoms": 0.045}], "energy_above_that_mixture_meV_per_atom": 127}, "measured": ["Measured at 250 K: a = 5.663 Å, b = 8.979 Å, c = 9.764 Å, α = 109.68°, β = 102.24° and γ = 100.00° (Minkov et al., CrystEngComm, 2012; COD 7208442). The relaxed volume is 6.8% smaller. In the measured cell, the relaxed fractional coordinates put every atom but H within 0.16 Å of its measured place, and every H within 0.27 Å. A measured place of H is often rough, above all where it was found with X-rays, which hardly see H and put it too near the atom that it is bonded to.", "Measured: volume 10.08 Å³/atom (295 K, diffraction)."], "notes_on_the_results": {"notes": ["DFT reaches this structure both by itself and after a learned potential has taken the relaxation's first steps. No distortion of lower symmetry was looked for, except any that an order of spins or orbitals brings, so the crystal may be unstable against one.", "Its volume ends 7% smaller than in the measured structure from which it began. The calculation leaves out thermal and zero-point expansion.", "The strongest bonds, judged by their lengths, form separate C₃H₈O₂NS and C₂HO₄ groups, and the shortest contact between those is H–O at 1.54 Å. That joins two of one kind of part, and not parts of different kinds. Between atoms other than H it is O–O at 2.53 Å.", "Another structure of this formula, in space group C2, lies 8 meV per atom above the crystal.", "The relaxed crystal is itself among the listed phases, and the Materials Project or the COD lists a sample in its space group.", "No moments survive from a start with parallel spins.", "The band gap is indirect, from the zone-boundary point k = (−0.5, 0.5, 0.5) to the zone-boundary point k = (0, 0.5, 0). The least direct gap lies at a point near k = (−0.16, 0.29, 0.33). Here k is in the reciprocal axes of the conventional cell."]}, "run_times": {"relaxation_and_ground_state": ["The learned potential PET-MAD, first guess at the structure, which DFT may not use (44 atoms): 17 s on 4 vCPUs (Intel Xeon).", "r²SCAN+rVV10 single point, 2 runs (44 atoms, 36 k-points, spin-polarised): 13 to 15 s each on 16 vCPUs (AMD EPYC).", "r²SCAN+rVV10 relaxation, 3 runs (44 atoms): from 19 s (16 k-points, 11 steps) to 36 s (36 k-points, 14 steps) on 16 vCPUs (AMD EPYC), summing to 79 s.", "r²SCAN+rVV10 single point with band energies, 3 runs (44 atoms, 36 k-points): from 10 s (bands at 17 k-points) to 22 s (bands at 117 k-points) on 16 vCPUs (AMD EPYC), summing to 49 s.", "Together these used 43 vCPU-minutes."]}}